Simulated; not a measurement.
{"material": "amorphous Si oxynitride with 32% N", "nominal_atomic_percent": {"N": 20.25, "O": 43.04, "Si": 36.71}, "how_its_cells_were_made": "The learned potential PET-MAD-S 1.6 cooled 6 melts of about 98 atoms (starting temperature 3900 to 4200 K) at 86 to 92 K/ps, with its pressure corrected to DFT's, to 45% of their starting temperature, and then to 300 K in a few ps. VASP, in r²SCAN+rVV10 without spin, then relaxed each glass's atoms and volume at 0 K. Springs kept the hot anions from pairing. So fast a quench leaves more disorder than a real glass has, and the composition may really crystallise or unmix.", "cell": "Number 6 of 6. One cell's values scatter about the glass's.", "atoms_in_the_cell": {"N": 20, "O": 42, "Si": 36}, "structure": {"method": "A learned potential's quench, last relaxed in r²SCAN+rVV10 by our DFT code.", "cubic_cell_side_angstrom": 10.893, "positions_angstrom": {"N": [[10.53, 3.99, 0.09], [3.85, 0.78, 0.14], [7.66, 3.96, 9.98], [8.5, 8.21, 6.85], [6.27, 10.65, 1.82], [8.32, 1.49, 0.48], [1.64, 10.25, 1.16], [7.03, 10.26, 8.24], [7.18, 6.22, 8.35], [1.21, 3.69, 8.78], [8.49, 3.64, 2.21], [7.93, 1.37, 6.17], [9.39, 4.52, 8.25], [6.53, 3.69, 7.22], [7.55, 5.95, 3.39], [3.67, 4.48, 7.09], [8.53, 8.46, 9.67], [4.3, 10.69, 8.35], [9.17, 6.24, 10.46], [4.01, 10.21, 2.69]], "O": [[10.18, 5.27, 4.67], [6.51, 3.2, 4.27], [9.4, 7.69, 4.27], [10.76, 9.43, 5.79], [6.59, 6.75, 0.07], [9.41, 10.6, 7.83], [6.1, 1.52, 9.97], [2.43, 4.24, 0.16], [6.22, 8.47, 3.73], [4.69, 1.89, 2.58], [6.71, 6.56, 5.67], [2.03, 5.86, 4.65], [4.19, 2.45, 8.65], [1.71, 10.33, 4.07], [0.15, 7.79, 8.97], [5.04, 8.11, 1.5], [1.34, 1.89, 0.1], [10.68, 0.87, 5.02], [3.81, 3.91, 4.14], [5.72, 4.24, 2.26], [1.41, 6.61, 0.63], [2.29, 8.45, 10.3], [10.65, 8.46, 0.6], [10.41, 2.42, 6.93], [0.15, 7.05, 6.23], [5.71, 8.29, 7.29], [4.72, 6.37, 4.08], [8.66, 0.87, 2.97], [5.27, 8.62, 9.79], [3.1, 5.51, 2.28], [1.9, 0.11, 6.63], [0.92, 4.66, 6.65], [10.79, 2.94, 2.52], [1.85, 0.1, 9.29], [2.01, 8.24, 2.43], [2.38, 8.79, 7.79], [2.19, 6.27, 8.51], [9.19, 2.86, 4.59], [8.31, 1.85, 8.73], [10.08, 5.77, 2.26], [4.01, 6.34, 10.81], [5.1, 2.12, 6.11]], "Si": [[3.38, 5.47, 3.83], [2.29, 4.77, 7.89], [2.32, 9.83, 2.66], [8.04, 0.64, 7.75], [0.63, 5.75, 5.44], [9.87, 8.11, 5.81], [10.78, 3.76, 7.71], [9.29, 6.21, 3.63], [4.65, 0.55, 1.66], [7.58, 4.52, 8.29], [5.52, 9.48, 8.4], [9.33, 2.38, 3.05], [7.0, 7.31, 7.04], [7.74, 0.58, 1.65], [10.0, 7.73, 10.22], [1.18, 3.4, 10.46], [5.43, 9.27, 2.54], [5.02, 3.23, 3.35], [7.56, 2.23, 10.12], [4.61, 1.13, 9.5], [9.57, 1.79, 5.73], [7.73, 6.92, 9.85], [6.67, 2.55, 5.93], [2.61, 10.39, 7.99], [5.15, 7.47, 0.03], [4.72, 3.27, 7.33], [1.78, 7.78, 8.91], [9.3, 4.64, 10.0], [10.08, 4.22, 1.71], [1.41, 8.36, 0.85], [6.25, 6.89, 4.17], [2.1, 0.46, 10.88], [2.73, 5.72, 0.73], [7.2, 4.4, 2.87], [8.49, 9.29, 8.21], [0.88, 10.62, 5.41]]}}, "density": {"method": "The volume that VASP's r²SCAN+rVV10 gave after the learned potential's quench.", "known_error": "It was 4% from the measured density (root mean square) in 45 oxide glasses and dense films.", "g_per_cm3": 2.52}, "thermal_conductivity": {"method": "Calculated by the harmonic theory of Allen and Feldman, in r²SCAN+rVV10 without spin, by our plane-wave PAW DFT code. That relaxed the cell's atoms again at its volume, to 0.003 eV/Å, and found its force constants by perturbation theory, at 500 eV and Γ. They were interpolated to 4×4×4 wavevectors, with the long-ranged forces of the Born charges. A mode's diffusivity sums its couplings to the others by the heat flux, and we gave that sum's delta function a Gaussian's standard deviation of 1.7 meV, which is four spacings of the lower half of the modes. The modes have Bose–Einstein statistics, and the structure is frozen at every temperature. Anharmonicity, the long free paths of sound waves, any electrons' heat and a film's interfaces are left out.", "known_error": "It usually reads low, and it failed its check on films. For about 55 bulk oxide glasses at room temperature, it gave a median 0.8 of the measured value, and 0.65 to 1.1 for eight in ten. About a quarter of those were measured as diffusivities, which we multiplied by our own heat capacities. For 19 oxide and nitride films the median was 0.8 too, but that range was 0.5 to 1.6, and it predicted the changes between one laboratory's films no better than assuming none. In–Zn and In–Ga–Zn oxides read 0.45 to 0.75, and no oxide of Hf or Zr could be checked. Other temperatures are nearly unchecked, and the cold values can be much lower still, as Si₃N₄'s was at 100 K.", "at_300_k_w_per_m_k": 0.993, "along_x_y_and_z_at_300_k_w_per_m_k": [1.0, 1.02, 0.956], "by_temperature_w_per_m_k": {"100 K": 0.436, "150 K": 0.645, "200 K": 0.796, "250 K": 0.908, "300 K": 0.993, "400 K": 1.11, "500 K": 1.19, "600 K": 1.24}}, "dielectric_response": {"method": "Perturbation theory in r²SCAN+rVV10 by our DFT code, on a shifted 2×2×2 mesh, with the ions' part from the harmonic modes at Γ. One soft mode can dominate that part in a cell.", "known_error": "These weren't themselves checked against measurements. In 356 oxide cells both constants were a median 2% above those of a method in VASP, whose static constant erred by about 25% against measured oxides. That one was 1.6 to 1.8 times too high for five of nine films with much La or Zr, and only 0.4 to 0.6 of the four highest measured constants, those of Nb₂O₅, SrTa₂O₆, LaLuO₃ and a bismuth borate.", "electronic_dielectric_constant": 2.7, "static_dielectric_constant": 5.15, "mean_born_charges_e": {"N": -2.03, "O": -1.75, "Si": 3.17}}, "run_times": ["r²SCAN+rVV10 relaxation, perturbation theory with a field and Allen–Feldman sums in our DFT code (98 atoms): 337 s on 16 vCPUs (AMD EPYC)."]}